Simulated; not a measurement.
{"formula": "ZnV3O8", "space_group": "Iba2", "property": "vacancy", "of": {"defect": "O vacancy", "site": ["O", "8c", 0.2173, 0.4199, 0.3454], "charge": 0}, "method": {"name": "r²SCAN+U (U = 1 eV on V) supercell, relaxed in a fixed cell", "program": "dft"}, "notes": ["Those differ slightly, which adds to the error of any difference between the runs, and can by itself fail a check.", "It is in a ferromagnetic supercell of 96 atoms that repeats every 9.6 Å.", "With a U, the energy of elemental O has a shift that is fitted to measured formation enthalpies.", "In the compound the chemical potential of O is at most its element's, and wherever it is lower, the vacancy costs less by as much.", "Only the neutral defect was calculated, though in a crystal with a gap a charged one may cost less.", "An element's sites are numbered in the order in which the structure lists them.", "The remaining notes are on the crystal's structure and ground state.", "r²SCAN+U can choose the wrong magnetic order, or give one to a crystal that really has none.", "A U can give moments to a compound with one d electron that really has none, as it does the metal SrVO₃, and VO₂, whose ions really pair."], "caution": "The crystal's structure or ground state is in some doubt; see the notes after the results.", "values": {"formation_energy_with_its_atom_put_in_its_element_eV": 3.09, "element_as": "O₂'s fitted energy", "change_of_net_moment_muB": 2.0}, "structure": {"cell": {"a": 9.831, "b": 14.295, "c": 8.417}, "sites": [["Zn", "8c", 0.1723, 0.1561, 0], ["V", "8c", 0.0561, 0.298, 0.6943], ["V", "8c", 0.1591, 0.1505, 0.3836], ["V", "8c", 0.1677, 0.4777, 0.1891], ["O", "8c", 0.0105, 0.1103, 0.4357], ["O", "8c", 0.018, 0.4203, 0.6838], ["O", "8c", 0.0876, 0.2334, 0.2044], ["O", "8c", 0.1449, 0.2624, 0.5316], ["O", "8c", 0.1509, 0.2732, 0.8566], ["O", "8c", 0.2277, 0.4229, 0.0293], ["O", "8c", 0.2247, 0.0814, 0.1997], ["O", "8c", 0.2173, 0.4199, 0.3454]], "relaxed_in": "r²SCAN+U (U = 1 eV on V)", "starting_structure": "a measured one from the Crystallography Open Database"}, "ground_state": {"method": "r²SCAN+U", "program": "dft", "energy_above_hull_meV_per_atom": 0, "magnetic_order": "ferromagnetic", "kind_of_order_is_decided_in_this_method": false}, "notes_on_the_results": {"notes": ["Of the sites that DFT relaxed, the cheapest is O8.", "Relaxing moves the nearest atom, V, by 0.81 Å outwards. The distances that shorten by 0.4 Å or more, to under 3.6 Å, are 1 O–V from 3.28 to 1.87 Å, 1 V–Zn from 3.39 to 2.94 Å, 1 V–V from 4.26 to 3.40 Å, 1 O–V from 3.95 to 3.55 Å, 1 O–O from 3.04 to 2.59 Å, 1 O–O from 3.46 to 2.92 Å and 2 more, which may include new bonds. One further O atom moves by 0.6 Å.", "The crystal's gap in r²SCAN+U is 1.59 eV, and the vacancy leaves 1.0 electrons in it, about 0.5 eV above the valence band. Further filled levels lie up to about 0.3 eV above the valence band.", "Taken as a simple anion's, the vacancy frees two electrons. A U can hold them on single atoms, so relaxations were started with them on chosen atoms, and with none chosen. In the lowest, they go mainly to 1 V at 1.6 Å and 1 V at 5.7 Å from the empty site. The moment within those atoms' spheres is 0.7 to 0.8 μB, against 0.0 in the crystal. Every start ended in that state. Other placements may be lower.", "A learned potential (PET-OMat) gave DFT its first guesses. It also pushed the atoms around this vacancy to look for other minima, and the lowest that it reached in that way led DFT to a higher form. Also relaxed: O6, 0.36 eV higher (its largest move is O's 1.71 Å, its shortest new contact is O–V at 1.93 Å and its highest filled level lies about 0.4 eV above the valence band); O1, 0.37 eV higher (its largest move is V's 0.33 Å and its highest filled level lies about 1.0 eV above the valence band); O8 from a pushed guess, 0.40 eV higher (its largest move is V's 0.35 Å, its shortest new contact is O–V at 2.85 Å and its highest filled level lies about 0.7 eV above the valence band). O7 and O3 don't count, since on relaxing a neighbour moves into the vacancy. Further sites were relaxed only with that potential, which puts O5, O2 and O4 higher, though it can misrank them.", "The remaining notes are on the crystal's structure and ground state.", "The magnetic order is undecided, since the lowest states are too close to rank with confidence.", "The gap depends on the order: in r²SCAN+U and on the same k-points, another state, with opposed spins and no net moment, has a gap that is 0.06 eV wider."]}, "run_times": {"this_property": ["The learned potential PET-OMat, relaxations of a supercell with a vacancy (95 atoms, 8 defect positions): 8.9 min on 16 vCPUs (AMD EPYC).", "r²SCAN+U relaxation in a fixed cell, 20 runs (9 k-points, spin-polarised): from 3.2 min (95 atoms, 6 steps) to 25 min (95 atoms, 10 steps) on 16 vCPUs (AMD EPYC), summing to 2.1 h.", "r²SCAN+U single point, 4 runs (spin-polarised): from 37 s (48 atoms, 18 k-points) to 3.0 min (95 atoms, 18 k-points) on 16 vCPUs (AMD EPYC), summing to 7.1 min.", "r²SCAN+U relaxation in a fixed cell (95 atoms, 9 k-points, spin-polarised, 9 steps): 36 min on 16 vCPUs (AMD EPYC).", "Together these used 47 vCPU-hours.", "Its runs, timed or not, include those on the perfect crystal, but not any shared ones behind its element's energy."]}}